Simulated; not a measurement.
{"formula": "Cs2MgBr3Cl", "space_group": "Immm", "property": "Bader charges", "method": {"name": "r²SCAN+rVV10, with Bader's analysis of the density", "program": "our DFT code", "known_error": "In our tests on over 100 crystals, our DFT code's and VASP's mean charges of an element differed by 0.01 e in the median, and by about 0.3 e at most, in perchlorates, where our DFT code's match a calculation with all the electrons."}, "notes": ["A Bader charge is not an oxidation state: in a salt it's usually smaller, and in an alloy it also counts how the atoms share the space.", "Our own script averages the atoms' charges, and gives any maximum of the density on a bond between two like atoms of a non-metal or metalloid to those atoms.", "The remaining notes are on the crystal's structure and ground state.", "The gap of a halide in r²SCAN+rVV10 is typically 25 to 35% too narrow, by our tests."], "values": {"mean_charges_e": {"Cs": 0.85, "Mg": 1.73, "Br": -0.84, "Cl": -0.89}, "mean_basin_volumes_Å3": {"Cs": 37.9, "Mg": 5.9, "Br": 40.3, "Cl": 30.8}}, "structure": {"cell": {"a": 5.085, "b": 5.358, "c": 17.598}, "sites": [["Cs", "4i", 0, 0, 0.357], ["Mg", "2a", 0, 0, 0], ["Br", "2d", 0.5, 0, 0.5], ["Br", "4i", 0, 0, 0.1522], ["Cl", "2b", 0, 0.5, 0.5]], "relaxed_in": "r²SCAN+rVV10", "starting_structure": "a calculated one from the Alexandria database"}, "ground_state": {"method": "r²SCAN+rVV10", "program": "our DFT code", "energy_above_hull_meV_per_atom": 11, "magnetic_order": "none"}, "notes_on_the_results": {"notes": ["The basins leave out 3% of the cell, where the density is under 0.001 electrons per bohr³."]}, "run_times": {"this_property": ["Our DFT code, r²SCAN+rVV10 single point with Bader charges (7 atoms, 200 k-points): 18 s on 4 vCPUs (Intel Xeon)."]}}